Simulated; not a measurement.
{"formula": "ScS", "space_group": "P6_3/mmc", "property": "surface energy and work function", "of": {"face": "(1 0 -1 0)", "termination": "S (out of Sc2S), with 2 Sc (out of Sc2S) at 1.05 Å and 2 S at 2.10 Å beneath it as cut"}, "method": {"name": "r²SCAN on a slab", "program": "dft", "known_error": "In our r²SCAN tests, work functions were 0.2 eV too low on average and up to 0.7 (37 faces of 16 crystals), and five elements' mean surface energies within 21% of measurement; compounds' are untested."}, "notes": ["The surface stress is rough: in our test on one face of a metal, it went from 0.8 to 1.9 N/m with the mesh and the thickness.", "The cut isn't flat, but goes round some atoms.", "The cut breaks 26.7 Sc–Sc (3.57 to 3.64 Å) and 17.8 Sc–S (2.55 to 2.67 Å) bonds per nm², for the two new faces together.", "The slab is bare and stoichiometric. A learned potential (PET-OMat) chose its cut and starting positions, from which r²SCAN relaxed it. A reconstruction may have been missed, and no other thickness was tried."], "structure": {"cell": {"a": 3.641, "c": 12.365}, "sites": [["Sc", "4f", "1/3", "2/3", 0.6165], ["S", "2a", 0, 0, 0], ["S", "2c", "1/3", "2/3", 0.25]], "relaxed_in": "r²SCAN", "starting_structure": "a calculated one from the Open Quantum Materials Database", "slab": {"atoms": 32, "thickness_A": 12.6, "surface_cell": {"a": 3.64, "b": 12.37, "gamma": 90.0}}}, "values": {"surface_energy_J_per_m2": 0.92, "work_function_eV": 3.11, "tensile_surface_stress_averaged_over_directions_N_per_m": 0.9, "outer_atoms_move_out_from_slab_middle_A": {"S": -0.18}}, "ground_state": {"method": "r²SCAN", "program": "dft", "energy_above_hull_meV_per_atom": 0, "magnetic_order": "none"}, "run_times": {"this_property": ["The learned potential PET-OMat, first guess at the structure, which DFT may not use (8 atoms): 13 s on 4 vCPUs (AMD EPYC).", "The learned potential PET-OMat, screening and relaxations of candidate slabs, 3 runs (at most 112 atoms): from 19 s (1 face) to 2.9 min (13 faces) on 16 vCPUs (AMD EPYC), summing to 4.2 min.", "r²SCAN relaxation in a fixed cell, 4 runs (cell with vacuum): from 11 s (16 atoms, 60 k-points, 4 steps) to 76 s (64 atoms, 15 k-points, 5 steps) on 16 vCPUs (AMD EPYC), summing to 3.1 min.", "r²SCAN single point, 6 runs: from 17 s (16 atoms, 135 k-points, cell with vacuum) to 2.0 min (64 atoms, 40 k-points, cell with vacuum) on 16 vCPUs, summing to 5.7 min.", "r²SCAN single point, 2 runs (8 atoms): 48 s (1,575 k-points) and 84 s (1,650 k-points) on 4 vCPUs (AMD EPYC).", "Together these used 3.6 vCPU-hours.", "These runs were for 4 cuts of its faces together."]}}